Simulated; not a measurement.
{"formula": "CaPu2Br6", "space_group": "C2/m", "property": "magnetic ground state among collinear orders", "method": {"name": "r²SCAN+rVV10", "program": "dft", "known_error": "On compounds of Ce, Yb and the actinides in our tests, it told rightly whether a magnet has a net moment or is an antiferromagnet in 29 of 41, and gave moments to 30 of 43 that have no magnetic order."}, "notes": ["The moments are spins alone, and a site's is that within a sphere whose radius is about 0.4 of its atom's shortest bond.", "The values with spin–orbit coupling rest on a further run, with no atom moved and the spins started along c. All the others leave it out. A small change in an actinide's spin doesn't show that the coupling matters little.", "A partly filled 5f shell has several states in r²SCAN, and a calculation can end in one that is up to 0.1 eV per atom above the lowest, with another gap and another ranking of the magnetic orders. In our tests, r²SCAN put plutonium's dihalides, Pu₂Cl₅ and Pu₂Br₅ 50 to 150 meV per atom below mixtures of the metal and the trihalide. That is doubtful, since a study of the phase diagram of Pu and PuCl₃ found no lower chloride (Los Alamos report LADC-5728).", "The moments on plutonium are the spins alone, without the orbital moment, which opposes the spin and is usually as large or larger. The real moments on plutonium, and their order, may be quite different, or they may vanish. With five 5f electrons plutonium's real moment is about 1 μB at most, and with six it is zero, so a larger spin here doesn't mean a larger real moment.", "r²SCAN puts the filled 5f levels of plutonium too high and the empty ones too low, so the real gap may be much wider than r²SCAN's, as it was by 1.5 to 2 eV in our tests of three dioxides.", "With spin–orbit coupling a gap in r²SCAN+rVV10 is usually too narrow, so it needn't be nearer the real one than the gap without."], "caution": "Some of these results are doubtful; see the notes after them.", "values": {"magnetic_order": "ferromagnetic", "kind_of_order_is_decided_in_this_method": false, "net_moment_μB_per_formula_unit": 12.0, "magnetisation_T": 0.49, "site_moments_μB": {"Pu": 5.48}, "with_spin_orbit": {"sizes_of_spin_moments_μB": {"Pu": 5.29}, "net_spin_moment_μB_per_formula_unit": 11.74}, "without_it_on_the_same_k_points": {"sizes_of_spin_moments_μB": {"Pu": 5.48}, "net_spin_moment_μB_per_formula_unit": 12.0}, "list_of_orders": [{"order": "parallel spins", "energy_meV_per_magnetic_atom": 0}, {"order": "spins opposed in none of the Pu–Pu pairs at 4.30 Å, none at 4.54 Å, none at 5.10 Å and all at 7.58 Å", "energy_meV_per_magnetic_atom": 0.5}, {"order": "spins opposed in none of the Pu–Pu pairs at 4.30 Å, none at 4.54 Å, all at 5.10 Å and none at 7.58 Å", "energy_meV_per_magnetic_atom": 5.8}, {"order": "spins opposed in none of the Pu–Pu pairs at 4.30 Å, none at 4.54 Å, all at 5.10 Å and all at 7.58 Å", "energy_meV_per_magnetic_atom": 5.8}, {"order": "spins opposed in all of the Pu–Pu pairs at 4.30 Å, half at 4.54 Å, half at 5.10 Å and all at 7.58 Å", "energy_meV_per_magnetic_atom": 44}]}, "structure": {"cell": {"a": 17.324, "b": 4.303, "c": 7.735, "beta": 89.36}, "sites": [["Ca", "2a", 0, 0, 0], ["Pu", "4i", 0.3047, 0, 0.7261], ["Br", "4i", 0.1663, 0, -0.0047], ["Br", "4i", 0.1558, 0, 0.526], ["Br", "4i", 0.4831, 0, 0.7537]], "relaxed_in": "r²SCAN+rVV10", "starting_structure": "a calculated one from the Alexandria database"}, "ground_state": {"method": "r²SCAN+rVV10", "program": "dft", "energy_above_hull_meV_per_atom": 12}, "notes_on_the_results": {"notes": ["By their coarse meshes of k-points, the list's energies can be several meV off.", "The crystal's relaxation moved far from the starting structure.", "The crystal's strongest bonds, judged by their lengths, formed layers before its relaxation, and now form a three-dimensional network.", "The magnetic order is undecided, since the lowest states are too close to rank with confidence. One of them has opposed spins and no net moment, and the values are for another.", "This is the lowest state found from 16 collinear starts. The list's distances and energies, per Pu, are from rougher runs with fewer k-points, on the structure relaxed from parallel spins. With the full k-points, and relaxed only where that promised a gain, the best other state lies 0.5 meV per Pu higher. The gap depends on the order: in r²SCAN+rVV10 and on the same k-points, another state, with opposed spins and no net moment, has a gap that is 0.05 eV wider. The list leaves out further states, from +9.6 up."]}}